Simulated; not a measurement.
{"formula": "CuNb13O33", "space_group": "C2/m", "property": "point defect", "of": {"defect": "C on O's site", "site": ["O", "4i", 0.1821, 0, 0.113]}, "method": {"name": "HSE06 supercell at one k-point, with the atoms held where r²SCAN left them after a search in PBEsol, and corrected for its size", "program": "VASP 6.6.1, with our DFT code for the band gap and the permittivities, and pydefect 0.10.1 for the correction"}, "notes": ["The remaining notes are on the crystal's structure and ground state.", "r²SCAN binds monovalent Cu in oxides too weakly against divalent Cu and the metal, by about 0.1 eV for each Cu atom in our test against measurement. So it makes Cu₂O unstable against CuO and Cu, though the real one is stable.", "r²SCAN puts Cu's and Ag's filled d levels too high, so such a compound's gap is typically 0.8 to 1.5 eV too narrow, and can close."], "caution": "Some of these results are doubtful; see the notes after them.", "values": {"host_band_gap_eV": 1.97, "stable_charges": null, "transition_levels": [{"charges": "+4/-2", "above_valence_band_eV": null, "below_conduction_band_eV": null}]}, "structure": {"cell": {"a": 22.619, "b": 3.811, "c": 15.502, "beta": 91.55}, "sites": [["Cu", "2a", 0, 0, 0], ["Nb", "2c", 0, 0, 0.5], ["Nb", "4i", 0.0694, 0, 0.7285], ["Nb", "4i", 0.088, 0, 0.1805], ["Nb", "4i", 0.1389, 0, 0.9665], ["Nb", "4i", 0.156, 0, 0.4082], ["Nb", "4i", 0.2242, 0, 0.6384], ["Nb", "4i", 0.2927, 0, 0.8726], ["O", "2d", 0, 0.5, 0.5], ["O", "4i", 0.0125, 0, 0.2116], ["O", "4i", 0.0345, 0, 0.6198], ["O", "4i", 0.0731, 0, 0.0486], ["O", "4i", 0.0825, 0, 0.4531], ["O", "4i", 0.102, 0, 0.8649], ["O", "4i", 0.129, 0, 0.2896], ["O", "4i", 0.1526, 0, 0.6931], ["O", "4i", 0.1821, 0, 0.113], ["O", "4i", 0.1959, 0, 0.5267], ["O", "4i", 0.2235, 0, 0.9307], ["O", "4i", 0.2512, 0, 0.3624], ["O", "4i", 0.2664, 0, 0.7637], ["O", "4i", 0.3201, 0, 0.5989], ["O", "4i", 0.3456, 0, 0.0028], ["O", "4i", 0.3884, 0, 0.8336], ["O", "4i", 0.4294, 0, 0.2536]], "relaxed_in": "r²SCAN", "starting_structure": "a measured one from the Crystallography Open Database"}, "ground_state": {"method": "r²SCAN", "program": "our DFT code", "energy_above_hull_meV_per_atom": 3, "magnetic_order": "none"}, "notes_on_the_results": {"notes": ["By its imaginary polar vibration the perfect crystal would distort at 0 K, and these numbers are for the undistorted form.", "Charges from +4 to −2 were calculated, in a supercell of 141 atoms whose images lie 11.4 Å apart. There, at one mean-value k-point, away from Γ, VASP relaxed 24 defect structures with PBEsol, and then, with r²SCAN, the best at each charge that the defect held. A relaxation stops, often at its first step in the second functional, once it is predicted to gain under 4 meV more in the first or 8 meV in the second, and that gain is counted. One that runs out of steps may have up to 50 meV left. The size correction (after Kumagai and Oba) uses a static permittivity taken as 42 to over 200 by axis. In our DFT code's perturbation theory with r²SCAN a polar vibration is imaginary, at 131i cm⁻¹, so the crystal has no static permittivity of its own, and that vibration is taken as real and very soft. Of three sites it is on the one that is lowest at a charge of −2, by 0.25 and 1.29 eV in PBEsol. Its other charges were started only there, and on another site its levels may differ. Of the 17 sites that O has, only three were calculated.", "VASP then ran HSE06 on seven of the defect's structures and on the perfect cell, with the atoms held. Those are the states that were stable in r²SCAN or might become so, and the hybrid hasn't tested any other charge. The valence-band top is the perfect cell's highest level, moved by r²SCAN's step from its k-point to the true top, and the gap of 2.0 eV is HSE06's by our DFT code.", "As the Fermi level rises through the gap, the defect's charge seems to go from +4 to −2. (+4/−2) isn't settled: at a charge of +3, not every starting structure settled in the search for a distortion that traps its electron. Whatever that state's energy, the charges +4 and +2 cross 1.58 eV above the valence-band top and 0.39 eV below the conduction-band bottom. The charge of −2 may not be stable at all, since the state at a charge of 0 may lie lower.", "Counting from the valence-band top, the study from r²SCAN's energies, in the same gap, has (+4/−2) unsettled at 1.33 eV.", "At a charge of −2, it has 4 Nb at 1.98 to 2.36 Å, where O had 4 Nb at 2.00 to 2.45 Å. At a charge of +4, it has 3 O at 1.35 Å, where O had 3 Nb at 2.00 to 2.40 Å (of which 3 Nb are now 2.59 to 2.67 Å away), and lies 1.8 Å off the site, and 2 O atoms have moved 0.8 Å towards the defect's site.", "Not every starting structure settled in the search for a distortion that traps an electron at a charge of +4, so a lower state at a charge of +3 may have been missed.", "These further numbers aren't settled. By HSE06's own states, at +4, +3, +2, +1, 0, −1 and −2, the metastable (+1/0) lies 0.75 eV below the conduction-band bottom, (+4/−2) lies 0.63 eV below the conduction-band bottom, (+4/+3) lies 0.11 eV inside the conduction band and (+2/+1) lies 1.09 eV inside the conduction band.", "No charge more positive than +4 was calculated, though it may reach one, so a level may be missing. Only the nearest neighbours are listed, so longer bonds may be left out."], "on_the_method": {"known_error": "Only two deep acceptors' levels were checked, which were 0.06 and 0.13 eV deeper than measured."}}, "run_times": {"this_property": ["Our DFT code, r²SCAN single point (47 atoms, 20 k-points): 11 s on 16 vCPUs (AMD EPYC).", "Our DFT code, HSE06 single point with band energies (47 atoms, 20 k-points, bands at 3 k-points): 8.5 min on 32 vCPUs (Intel Xeon).", "Our DFT code, r²SCAN single point with band energies (47 atoms, 40 k-points, bands at 4 k-points): 11 s on 16 vCPUs (AMD EPYC).", "Our DFT code, r²SCAN DFPT Γ-point phonons, permittivity and Born charges with their ground state (47 atoms, 40 k-points, further k-points of its own for the field's response): 9.4 min on 16 vCPUs (AMD EPYC).", "pydefect, finite-size charge corrections, 36 runs: 2 to 8 s each on 4 vCPUs, summing to 2.0 min.", "Its runs, timed or not, include those on the perfect crystal, and the semilocal search for the defect's structures."]}}